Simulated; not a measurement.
{"formula": "SrPd(SeO3)2", "space_group": "C2/c", "property": "band gap under pressure", "method": {"name": "r²SCAN, from cells of slightly less and more volume with the shape and atoms relaxed, at 0 K", "program": "dft", "known_error": "In our tests of r²SCAN on nine mostly stiff crystals without moments, the gap's dE/d ln V was on average 1.0 eV from the measured one and its dE/dP 7 meV per GPa, though a soft crystal's error per GPa can be many times that."}, "notes": ["The remaining notes are on the crystal's structure and ground state.", "In our tests on compounds of Rh, Ir, Pd, Pt or Au with oxygen or a halogen, the gap in r²SCAN was typically 30 to 50% narrower than HSE06's, which may itself be too wide."], "caution": "Some of these results are doubtful; see the notes after them.", "values": {"gap_slope_with_pressure_meV_per_GPa": -6.5, "gap_slope_with_log_volume_eV": 0.3, "least_direct_gap_slope_with_log_volume_eV": 0.51, "hydrostatic_bulk_modulus_GPa": 45.3}, "structure": {"cell": {"a": 8.161, "b": 5.187, "c": 15.038, "beta": 91.53}, "sites": [["Sr", "4e", 0, 0.0587, 0.25], ["Pd", "4a", 0, 0, 0], ["Se", "8f", 0.1423, 0.4924, 0.0946], ["O", "8f", 0.0484, 0.2122, 0.6099], ["O", "8f", 0.0325, 0.2977, 0.4147], ["O", "8f", 0.2005, 0.4278, 0.1993]], "relaxed_in": "r²SCAN", "starting_structure": "a guess, made by putting other elements into another crystal's structure, and relaxing or resizing it with learned potentials"}, "ground_state": {"method": "r²SCAN", "program": "dft", "energy_above_hull_meV_per_atom": 0, "band_gap_eV": 1.89, "magnetic_order": "none"}, "notes_on_the_results": {"notes": ["With 2% less and more volume (steps of 0.02 in ln V), and the shape and atoms relaxed, the pressure changes by +0.96 and −0.86 GPa, which is a bulk modulus of 45.3 GPa. Each 1% of volume changes a by 0.65%, b by 0.19% and c by 0.17%, and the angles too.", "The r²SCAN gap changes by −7 meV when squeezed and by +5 meV when stretched, so dE/d ln V is 0.30 eV and dE/dP is −6.5 meV per GPa.", "The least direct gap changes by −11 meV when squeezed and by +10 meV when stretched, so its dE/d ln V is 0.51 eV and its dE/dP is −11.2 meV per GPa.", "A slope of under 1 eV in the volume is within the method's error, so even its sign is unsure."]}, "run_times": {"this_property": ["r²SCAN relaxation in a fixed cell, 7 runs (20 atoms, 128 k-points): from 16 s (2 steps) to 46 s (6 steps) on 16 vCPUs (AMD EPYC), summing to 3.2 min.", "r²SCAN single point with band energies, 3 runs (20 atoms, bands at 39 k-points): from 6 s (30 k-points) to 10 s (32 k-points) on 16 vCPUs (AMD EPYC), summing to 26 s.", "Together these used 58 vCPU-minutes."]}}